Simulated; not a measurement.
{"step": "Ru(C6H6)* → Ru(cyclo[CCHCHCHCHCH])* + H*", "abbreviations": {"C6H6": "benzene, C6H6"}, "face": "Ru(10-11)", "about": "Part of a network of reactions for the thermal atomic layer deposition of Ru on itself. The slab was cut from the crystal at rev-vdW-DF2's lattice (a = 2.711, c = 4.276 Å), and is 6.5 Å thick, with its lowest 50% of atoms held. In rev-vdW-DF2 its surface energy is 10% above that of the lowest face that was tried, (0001). In rev-vdW-DF2's tests of this slab with Cl, CO and an adatom, a finer k-mesh than the energies' moved an energy of adsorption by up to 0.02 eV (1.0%), a wider cell (where the site was the same) by 0.008 eV (0.4%), and more held layers by 0.09 eV (4.8%), where the percentages are of those energies' mean size.", "method": "Plane-wave PAW DFT in our DFT code. rev-vdW-DF2 made the structures and vibrations, from starts that learned potentials proposed, and r²SCAN+rVV10, optB88-vdW and RPBE are single points on those structures. optB88-vdW is close kin to rev-vdW-DF2, so their agreement shows little, and RPBE has no dispersion, so it binds large fragments too weakly. A star marks what is adsorbed. Each fragment is alone in its cell on a clean face, where a film that grows is crowded and rough. Energies are electronic, with no zero-point energy unless they say so. The slab is Ru56, with its lowest 28 atoms held, in a cell of 0.93 nm² by 25 Å, with a dipole correction. Its k-mesh is 2×2 shifted for structures and 3×3 for energies, which are extrapolated from a Gaussian smearing of 0.2 eV. Each energy had a search for lower electronic states. rev-vdW-DF2's also tested for a magnet, and the other methods have spin only where it found one. Wavenumbers are with the slab held still, so by the reduced mass the stretch of a bond to one of its atoms is too low, by up to about half where that atom is much the lighter. Reactants and products are each at their lowest found, and apart, from runs that aren't among those timed here. Atoms count as bonded within 1.22 times the sum of their covalent radii plus 0.1 Å, and hollows of different stacking aren't told apart.", "search": "The learned potential PET-MAD began 18 scans and 40 guesses with the bonds half made, and refined the lowest, which it also tried at 24 other places. Another learned potential climbed from 32 copies of the lowest tops. DFT tried 3 of the lowest paths, and a lower one may exist. Moves between sites and conformers are taken to be faster than the step. One calculator jumped between all these structures, which is the likely cause of any warning on its trajectory's energy.", "known_errors": ["Against 15 barriers of small molecules on Ru, Rh, Ir and NiAl, derived from measurements (three are those of functionals that match molecular beams, one of them RPBE), the mean absolute error was 0.41 eV (46% of the mean size) in rev-vdW-DF2, 0.50 (55%) in r²SCAN+rVV10, 0.35 (39%) in optB88-vdW and 0.16 (18%) in RPBE. On average rev-vdW-DF2 put the 7 from the gas 0.56 eV (77%) too low, the 5 splittings on the surface 0.29 eV (31%) too low and the 3 recombinations 0.28 eV (22%) too high. In rev-vdW-DF2, 29 differences between them of over 0.2 eV (0.87 on average) were 58% off, and 86% had the right sign. So rev-vdW-DF2 missed our pass mark (0.2 eV and 25%, with differences under 50% off and 85% right in sign). RPBE met it. Trends between faces are barely tested. No measured case had a halogen, a precursor or a large ligand, or was on Mo or a silicide.", "In all 26 whole reactions that were checked against tabulated enthalpies (of metal halides, carbonyls and RuO₄), all four methods put the way from the gaseous precursor to the film too far uphill, by a mean 1.6 to 1.9 eV a molecule (47% to 57% of the mean size). Their spread doesn't show this error, and how it's shared among the steps is unknown.", "A random 162 steps were searched again on PET-MAD alone, about three times as hard and from another seed. In rev-vdW-DF2 its top was over 0.1 eV lower (about 14% of a typical barrier) in 24, and that much higher in 11. Only 10 of the lower ones were converged saddles that lead to the products, and those were at most 0.5 eV lower.", "As a test of the program alone, VASP made r²SCAN+rVV10 single points on the same structures for 1099 steps of smaller fragments without spin. Its barriers differed from our DFT code's by a mean 0.004 eV (0.6% of their mean size), and by at most 0.03."], "outcome": "The top is a saddle that was converged on DFT's forces, with a negative curvature along its mode. DFT relaxations from its two sides gave the structures before and after it. Those could stop at 0.05 eV/Å, so either may be a shelf and no true minimum.", "top_above_the_reactants_eV": {"rev-vdW-DF2": 0.79, "r²SCAN+rVV10": 0.8, "optB88-vdW": 0.86, "RPBE": 0.68, "range": "0.18 eV, 23% of their mean size (0.07 eV without RPBE)"}, "reaction_energy_eV": {"rev-vdW-DF2": -0.31, "r²SCAN+rVV10": -0.38, "optB88-vdW": -0.31, "RPBE": -0.37, "range": "0.07 eV, 20% of their mean size (0.07 eV without RPBE)", "signs": "agree"}, "rates": {"about": "By transition-state theory, at kT/h over the highest in free energy of the top and the two sides, with no tunnelling, diffusion or count of equivalent paths. Where two fragments meet, a constant is per site, and is to be multiplied by both coverages. The adsorbate's atoms vibrate harmonically on a rigid slab, with imaginary modes and those under 50 cm⁻¹ raised to that, which understates the entropy of what is loosely bound.", "°C": [200, 300, 400], "forward": {"rev-vdW-DF2_zero_point_change_to_the_top_eV": -0.14, "rev-vdW-DF2_prefactor_over_the_top_at_300_°C_per_s": "1.1e+13", "log10_rate_constant_per_s": {"rev-vdW-DF2": [6.0, 7.3, 8.2], "r²SCAN+rVV10": [5.9, 7.2, 8.2], "optB88-vdW": [5.3, 6.7, 7.7], "RPBE": [7.2, 8.3, 9.1], "range": [1.9, 1.6, 1.4], "range_without_RPBE": [0.7, 0.6, 0.5]}}, "backward": {"rev-vdW-DF2_zero_point_change_to_the_top_eV": -0.09, "rev-vdW-DF2_prefactor_over_the_top_at_300_°C_per_s": "1.7e+13", "log10_rate_constant_per_s": {"rev-vdW-DF2": [2.3, 4.3, 5.7], "r²SCAN+rVV10": [1.5, 3.6, 5.1], "optB88-vdW": [1.6, 3.7, 5.2], "RPBE": [2.9, 4.8, 6.1], "range": [1.4, 1.2, 1.0], "range_without_RPBE": [0.8, 0.7, 0.6]}}}, "in_rev-vdW-DF2": {"apart": {"Ru(C6H6)*": "Ru to 4 Ru; C to 1 Ru (×5)", "Ru(cyclo[CCHCHCHCHCH])*": "Ru to 4 Ru; C to 1 Ru (×6)", "H*": "H to 3 Ru"}, "along_the_path": {"before": {"eV_against_the_top_on_the_structures_mesh": -0.39, "parting_C6–H7_Å": 1.13, "bonded": "Ru to 4 Ru; C to 1 Ru (×2); C to 2 Ru"}, "top": {"eV_against_the_top_on_the_structures_mesh": 0.0, "parting_C6–H7_Å": 1.58, "bonded": "Ru to 4 Ru; C to 1 Ru (×2); C to 2 Ru; H to 1 Ru"}, "after": {"eV_against_the_top_on_the_structures_mesh": -0.56, "parting_C6–H7_Å": 3.13, "bonded": "Ru to 4 Ru; C to 1 Ru (×2); C to 2 Ru; H to 2 Ru"}}, "at_the_top": {"bonds_to_the_slab_Å": {"Ru1–Ru(s)": [2.44, 2.51, 2.59, 2.69], "C4–Ru(s)": [2.2], "C6–Ru(s)": [2.1, 2.2], "H7–Ru(s)": [1.71], "C8–Ru(s)": [2.23]}, "own_bonds_Å": {"Ru1–C2": 2.34, "C2–C4": 1.49, "C4–C6": 1.46, "C6–C8": 1.44, "Ru1–C10": 2.28, "C8–C10": 1.47, "Ru1–C12": 2.13, "C2–C12": 1.43, "C10–C12": 1.43}, "bader_charge_e": -0.43, "bader_charges_e": {"Ru1": 0.18, "C2": -0.1, "C4": -0.12, "C6": -0.23, "C8": -0.12, "C10": -0.09, "C12": -0.11}, "work_function_eV": {"clean": 5.2, "with_it": 4.13}, "d_band_centre_of_the_bonded_atoms_when_clean_eV": -1.38, "largest_move_of_a_slab_atom_Å": 0.15, "wavenumbers_cm-1": "972i 83 113 136 170 188 221 250 274 363 407 457 513 531 559 608 708 753 796 825 858 887 928 944 980 1079 1102 1157 1268 1293 1324 1377 1403 1682 2725 2889 3048 3065 3083", "structure_Å": "Ru1 0.00 0.00 1.58; C2 -2.09 -0.25 2.61; H3 -2.36 -1.25 2.93; C4 -3.13 0.51 1.86; H5 -4.17 0.29 2.17; C6 -2.81 1.90 1.55; H7 -4.14 2.75 1.41; C8 -1.59 2.50 2.03; H9 -1.52 3.61 2.09; C10 -0.69 1.73 2.89; H11 0.12 2.27 3.40; C12 -1.08 0.44 3.36; H13 -0.63 -0.01 4.25; Ru(s) 1.33 -1.29 -0.22; Ru(s) 1.34 1.42 -0.27; Ru(s) -1.31 -1.40 0.06; Ru(s) -1.25 1.54 0.04; Ru(s) -3.51 0.05 -0.26; Ru(s) -3.57 2.78 -0.20"}}, "doubts": ["Some of these results are doubtful; see the notes after them."], "notes_on_the_results": {"doubts": ["Ru(C6H6)* has a ring that lies on the slab, and holds its Ru by only one carbon, so it's well on the way to splitting.", "Ru(cyclo[CCHCHCHCHCH])* has a ring that lies on the slab, and holds its Ru by only one carbon, so it's well on the way to splitting."]}, "run_times": ["a search for a fragment's poses with the learned potential PET-MAD (69 atoms): 784 s on 16 vCPUs (Intel Xeon).", "a search for a step's saddles with the learned potential PET-MAD (69 atoms): 384 s on 16 vCPUs (AMD EPYC).", "rev-vdW-DF2 search for a saddle and its ends in our DFT code, with the learned potential PET-MAD choosing the steps (69 atoms): 1,813 s on 16 vCPUs (Intel Xeon).", "rev-vdW-DF2 relaxation of a slab in our DFT code (56 atoms): 27 s on 16 vCPUs (AMD EPYC).", "rev-vdW-DF2 single point on a slab in our DFT code, with a search for lower electronic states, 3 runs (56 to 69 atoms): 19 to 386 s each on 16 vCPUs (AMD EPYC).", "r²SCAN+rVV10 single point on a slab in our DFT code, with a search for lower electronic states, 2 runs (56 to 69 atoms): 107 to 500 s each on 16 vCPUs (AMD EPYC, Intel Xeon).", "optB88-vdW single point on a slab in our DFT code, with a search for lower electronic states, 2 runs (56 to 69 atoms): 49 to 68 s each on 16 vCPUs (AMD EPYC, Intel Xeon).", "RPBE single point on a slab in our DFT code, with a search for lower electronic states, 2 runs (56 to 69 atoms): 29 to 57 s each on 16 vCPUs (AMD EPYC, Intel Xeon).", "searches for saddles and their ends with a learned potential, and not DFT (69 atoms): 12 s on one shared H100.", "rev-vdW-DF2 force constants of an adsorbate by finite differences in our DFT code, 3 runs (69 atoms): 320 to 1,101 s each on 16 vCPUs (AMD EPYC, Intel Xeon)."]}